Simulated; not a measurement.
{"material": "amorphous Fe₅₈B₂₁Co₁₆Zr₅", "nominal_atomic_percent": {"B": 21.0, "Co": 16.0, "Fe": 58.0, "Zr": 5.0}, "how_its_cells_were_made": "The learned potential PET-OMat-S 1.0 cooled 4 melts of about 100 atoms (starting temperature 2700 to 2900 K) at 73 to 81 K/ps, with its pressure corrected to DFT's, to 45% of their starting temperature, and then to 300 K in a few ps. VASP, in r²SCAN at one k-point, with collinear spin from a ferromagnetic start, then relaxed each glass's atoms and volume at 0 K. So fast a quench leaves more disorder than a real glass has, and the composition may really crystallise or unmix.", "cell": "Number 3 of 4. One cell's values scatter about the glass's.", "atoms_in_the_cell": {"B": 20, "Co": 16, "Fe": 57, "Zr": 5}, "structure": {"method": "A learned potential's quench, relaxed in r²SCAN by VASP.", "cubic_cell_side_angstrom": 10.221, "positions_angstrom": {"B": [[10.21, 2.91, 0.05], [6.16, 9.57, 8.1], [3.11, 6.23, 4.6], [6.64, 2.71, 9.41], [5.23, 5.92, 8.22], [0.28, 6.4, 3.57], [9.58, 8.77, 6.79], [6.17, 6.51, 3.25], [9.09, 0.13, 2.74], [1.02, 3.27, 4.01], [9.41, 2.54, 7.65], [7.79, 9.21, 3.07], [3.92, 2.91, 4.64], [3.32, 8.17, 10.0], [6.82, 9.77, 4.6], [0.1, 7.51, 9.94], [7.09, 9.45, 9.58], [8.4, 5.49, 5.54], [3.02, 9.73, 4.88], [1.75, 5.13, 1.17]], "Co": [[3.28, 10.16, 0.56], [10.13, 4.77, 4.72], [2.03, 6.56, 9.99], [7.47, 9.35, 6.64], [5.21, 0.89, 1.78], [8.15, 3.34, 6.31], [4.85, 2.92, 0.35], [4.75, 6.68, 10.05], [0.65, 2.93, 6.15], [1.56, 6.24, 5.92], [5.5, 3.18, 7.95], [5.7, 0.89, 9.56], [9.44, 1.1, 9.42], [7.5, 0.05, 1.1], [6.49, 5.41, 4.98], [0.14, 6.48, 1.5]], "Fe": [[3.8, 4.74, 1.24], [1.63, 8.5, 1.25], [2.17, 1.53, 4.85], [8.92, 9.75, 4.77], [5.48, 2.89, 3.09], [8.58, 4.62, 1.11], [9.76, 0.66, 6.84], [3.92, 4.55, 8.95], [1.85, 7.88, 3.82], [4.24, 5.31, 6.39], [8.18, 7.12, 6.98], [1.87, 5.29, 3.18], [4.18, 9.18, 8.36], [6.21, 4.92, 1.97], [9.73, 9.38, 0.87], [8.61, 6.21, 9.22], [3.02, 8.05, 6.13], [5.26, 1.01, 7.1], [0.41, 3.69, 2.02], [4.42, 4.89, 3.75], [4.79, 7.31, 4.55], [0.45, 7.06, 7.84], [1.12, 2.2, 8.36], [8.44, 6.01, 3.29], [8.49, 3.54, 9.13], [7.23, 1.05, 3.2], [7.31, 7.72, 4.62], [7.09, 2.53, 1.09], [1.87, 4.71, 7.73], [8.89, 8.87, 8.83], [9.89, 1.65, 4.23], [3.37, 2.77, 6.85], [7.57, 1.24, 8.08], [2.47, 4.16, 5.11], [2.94, 0.36, 6.76], [4.67, 1.03, 4.47], [3.39, 1.54, 9.02], [9.76, 7.22, 5.31], [6.6, 7.52, 8.83], [6.42, 4.92, 9.8], [0.31, 4.91, 9.69], [6.96, 5.09, 7.38], [9.27, 1.8, 1.59], [5.76, 9.08, 2.96], [9.7, 4.93, 7.21], [5.12, 9.34, 5.71], [1.23, 1.15, 0.56], [3.27, 6.88, 8.1], [7.27, 1.36, 5.55], [5.29, 9.0, 0.45], [5.62, 7.32, 6.75], [5.7, 3.24, 5.62], [0.95, 9.4, 5.47], [9.69, 8.24, 3.06], [0.99, 0.09, 2.88], [3.41, 9.77, 2.92], [2.15, 3.46, 10.11]], "Zr": [[2.87, 2.45, 2.43], [7.46, 7.44, 1.2], [8.04, 3.53, 3.65], [1.41, 9.4, 8.7], [3.86, 7.17, 2.11]]}}, "density": {"method": "The volume that VASP's r²SCAN gave after the learned potential's quench.", "known_error": "Against 31 measured amorphous metals it was 3% high on average, and its root-mean-square error in a change was 9%.", "g_per_cm3": 7.46}}